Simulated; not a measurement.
{"formula": "Ba5Nb0.5Ta3.5O15", "space_group": "P-3m1", "property": "random alloy", "of": {"alloy": "Ba5(Nb1-xTax)4O15", "x": 0.875}, "method": {"name": "r²SCAN on a special quasirandom cell of 96 atoms, at 0 K and without the entropy of mixing; the gap is HSE06's without spin–orbit coupling, self-consistent on one k-point, plus what a dense mesh adds in the end members, and with degenerate band edges averaged", "program": "The DFT code, and icet 4.0 for the arrangement"}, "notes": ["In our tests two codes' mixing energies differed by up to 1.3 meV per atom, which here would be 0.07 eV in the interaction parameter.", "The cell holds only 2 Nb atoms, so it is a rough stand-in for a random alloy, above all for the bowing.", "The distances are means over each shared site's 3 or 6 nearest atoms.", "Nb could take 2 kinds of site, and which it prefers wasn't sought.", "The formation energy is relative to bcc Ba, bcc Ta, bcc Nb and O₂ molecules."], "caution": "Some of these results are doubtful; see the notes after them.", "values": {"band_gap_eV": 4.42, "band_gap_with_spin_orbit_eV": 4.35, "gap_type": null, "valence_top_at": "A", "conduction_bottom_at": "Γ", "least_direct_gap_eV": 4.45, "bowing_at_this_x_eV": 0.68, "bowing_with_spin_orbit_eV": 0.42, "end_members_gaps_in_this_structure_eV": {"Ba5Nb4O15": 4.14, "Ba5Ta4O15": 4.55}, "mixing_energy_meV_per_atom": -0.2, "interaction_parameter_eV_per_shared_site": -0.008, "formation_energy_eV_per_atom": -3.302, "density_g_per_cm3": 7.73, "volume_Å3_per_atom": 14.38, "volume_above_vegards_law_percent": 0.0, "mean_nearest_neighbour_distances_Å": {"Nb–O": 1.96, "Ta–O": 1.96}}, "structure": {"cell": {"a": 5.801, "c": 11.845}, "sites": [["Ba", "1a", 0, 0, 0], ["Ba", "2d", "1/3", "2/3", 0.211], ["Ba", "2d", "1/3", "2/3", 0.5683], [{"Nb": 0.125, "Ta": 0.875}, "2c", 0, 0, 0.3141], [{"Nb": 0.125, "Ta": 0.875}, "2d", "1/3", "2/3", 0.896], ["O", "3e", 0.5, 0, 0], ["O", "6i", 0.1633, 0.8367, 0.3861], ["O", "6i", 0.169, 0.831, 0.8092]], "relaxed_in": "r²SCAN", "starting_structure": "one between the relaxed Ba5Nb4O15 and Ba5Ta4O15, both begun in the structure of Ba5Nb4O15, which is a measured one from the Crystallography Open Database"}, "ground_state": {"method": "r²SCAN", "program": "dft", "energy_above_hull_meV_per_atom": 2}, "notes_on_the_results": {"notes": ["The direct and indirect gaps are too close to tell which is the smaller.", "The gap with spin–orbit coupling is HSE06's, less the 0.07 eV that the coupling takes from r²SCAN's gap in this cell.", "The structure is the supercell's average, in Ba5Nb4O15's symmetry, and the atoms lie up to 0.04 Å from its sites. A learned potential took the relaxation's first steps, and DFT finished it."], "on_the_method": {"known_error": "In our tests on 35 oxides of early transition metals to which it gave over 4 eV, HSE06's gap was always wider than the measured one, mostly an edge of absorption, by 1.0 eV on average."}}, "run_times": {"this_property": ["r²SCAN single point, 2 runs (24 atoms): 16 s (36 k-points, spin-polarised) and 17 s (196 k-points) on 4 vCPUs (Intel Xeon 6975P-C).", "r²SCAN relaxation (24 atoms, 36 k-points, 5 steps): 10 s on 4 vCPUs (AMD EPYC 9R45).", "r²SCAN single point with band energies, 2 runs (24 atoms, 36 k-points): 9 s (bands at 46 k-points) and 9 s (bands at 24 k-points) on 16 vCPUs.", "The learned potential PET-MAD, first guess at the structure, which DFT may not use (24 atoms): 16 s on 4 vCPUs (AMD EPYC).", "r²SCAN single point, 3 runs (24 atoms): from 16 s (32 k-points) to 22 s (36 k-points, spin-polarised) on 4 vCPUs (AMD EPYC), summing to 55 s.", "r²SCAN single point (24 atoms, 196 k-points): 9 s on 16 vCPUs (AMD EPYC).", "r²SCAN relaxation, 2 runs: 7 s (24 atoms, 36 k-points, 5 steps) and 73 s (96 atoms, 2×2×2 k-mesh, 7 steps) on 16 vCPUs (AMD EPYC).", "r²SCAN single point with band energies, 2 runs: 11 s (24 atoms, 36 k-points, bands at 46 k-points) and 16 s (96 atoms, 1 k-point, bands at 2 k-points) on 16 vCPUs (AMD EPYC).", "r²SCAN single point with band energies, 3 runs (24 atoms): from 8 s (4 k-points, bands at 2 k-points) to 15 s (36 k-points, bands at 9 k-points) on 4 vCPUs (AMD EPYC), summing to 32 s.", "The learned potential PET-MAD, relaxations of the shaken end members, with the choice of their supercell (96 atoms): 85 s on 4 vCPUs (AMD EPYC).", "HSE06 single point with band energies, 4 runs (24 atoms, bands at 2 k-points): from 35 s to 38 s (both of those: 36 k-points) on 16 vCPUs (AMD EPYC), summing to 2.5 min.", "icet and the learned potential PET-MAD, search for a special quasirandom structure, and its relaxation to start DFT from (96 atoms): 46 s on 4 vCPUs (AMD EPYC).", "r²SCAN+SOC single point with band energies, 2 runs (24 atoms, 4 k-points, bands at 2 k-points): 17 to 18 s each on 4 vCPUs (AMD EPYC).", "r²SCAN+SOC single point with band energies (96 atoms, 1 k-point, bands at 2 k-points): 46 s on 16 vCPUs (AMD EPYC).", "HSE06 single point with unfolded bands (96 atoms, 1 k-point, bands at 2 k-points): 14 min on 16 vCPUs (AMD EPYC).", "Together these used 5.5 vCPU-hours.", "Its runs, timed or not, include those on its pure end members."]}}